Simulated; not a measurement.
{"series": "Zr adatoms at a close-packed step of metals' fcc (100) faces", "what_changes": "the substrate's metal", "about": "These values are gathered from the members' own records, and the series may have further members that aren't given here. A pair of members is compared in the methods that have both. The methods disagree on it if two put it in opposite orders, each by more than any stated margin, and it's otherwise too close to tell if one is within that margin. Signs are counted likewise. A percentage is null where the mean size is within the margin. Agreement between methods doesn't show that they're right.", "quantities": [{"quantity": "adsorption energy at the step's foot, in eV", "methods_and_checks": ["Plane-wave PAW in the DFT code. Sites and paths were searched on a learned potential that was corrected to each member's first method, and were converged in every semilocal one, while any hybrid's values are single points. The steps lie only four to six rows apart, and wider terraces weren't tried. That, the slab's thinness and its k-mesh can each move a small value by a large part of itself. An adsorption energy is from the clean slab and the free atom, and is negative where the atom binds. Against 26 measured adsorption energies of metal atoms, nearly all on metals, r²SCAN+rVV10's median error is 26% (0.53 eV; always guessing the measured median gives 15%), and it binds too strongly in 21. That misses our mark of 10%."], "members": [{"member": "Al(100)", "note": "Its own record lists a doubt, and the adatom is only metastable on the surface.", "RPBE": -4.891}, {"member": "fcc Co(100)", "RPBE": -6.285}, {"member": "Ni(100)", "note": "Its own record lists a doubt, and the adatom is only metastable on the surface.", "RPBE": -6.805}, {"member": "Cu(100)", "note": "Its own record lists a doubt, and the adatom is only metastable on the surface.", "RPBE": -4.633}, {"member": "Rh(100)", "note": "Its own record lists a doubt.", "RPBE": -7.887}, {"member": "Pd(100)", "note": "Its own record lists a doubt, and the adatom is only metastable on the surface.", "RPBE": -7.906}, {"member": "Ag(100)", "note": "Its own record lists a doubt, and the adatom is only metastable on the surface.", "RPBE": -3.355}, {"member": "Ir(100)", "RPBE": -8.416}, {"member": "Pt(100)", "note": "Its own record lists a doubt, and the adatom is only metastable on the surface.", "RPBE": -8.712}, {"member": "Au(100)", "note": "Its own record lists a doubt, and the adatom is only metastable on the surface."}], "agreement": {"margin": 0.02, "all methods": {"on_each_member's_sign": {"agree": 10, "disagree": 0}, "on_each_pair's_order": {"agree": 41, "disagree": 2}}}}, {"quantity": "barrier for hopping along the step's foot, in eV"}, {"quantity": "Ehrlich–Schwoebel barrier, by a hop, in eV", "methods_and_checks": ["Plane-wave PAW in the DFT code. Sites and paths were searched on a learned potential that was corrected to each member's first method, and were converged in every semilocal one, while any hybrid's values are single points. The steps lie only four to six rows apart, and wider terraces weren't tried. That, the slab's thinness and its k-mesh can each move a small value by a large part of itself. An Ehrlich–Schwoebel barrier is the descent's saddle less that of the terrace's hop. Against 5 measured barriers along steps, r²SCAN+rVV10's median error is 35% (0.27 eV), and against 10 measured Ehrlich–Schwoebel barriers it is 0.15 eV (120% of their mean size), with 0.68 eV the worst. PBEsol's are 39% and 136%, and RPBE's 30% and 98%. Always guessing the median measured value would err by 18% and 0.05 eV (44%), so both miss our marks. It was noticed afterwards that one measured descent probably counts from a trap at the step's brink. Counted so, r²SCAN+rVV10's median error falls to 0.10 eV (85%), which still misses. Real steps have kinks, at which descent can be easier."], "members": [{"member": "fcc Co(100)", "RPBE": 0.761}, {"member": "Ni(100)", "note": "Its own record lists a doubt, and the adatom is only metastable on the surface.", "RPBE": 0.874}, {"member": "Cu(100)", "note": "Its own record lists a doubt, and the adatom is only metastable on the surface."}, {"member": "Rh(100)", "note": "Its own record lists a doubt.", "RPBE": 0.842}, {"member": "Pd(100)", "note": "Its own record lists a doubt, and the adatom is only metastable on the surface.", "RPBE": 0.835}, {"member": "Ag(100)", "note": "Its own record lists a doubt, and the adatom is only metastable on the surface."}, {"member": "Ir(100)", "RPBE": 0.817}, {"member": "Pt(100)", "note": "Its own record lists a doubt, and the adatom is only metastable on the surface.", "RPBE": 0.588}]}, {"quantity": "Ehrlich–Schwoebel barrier, by exchange, in eV", "methods_and_checks": ["Plane-wave PAW in the DFT code. Sites and paths were searched on a learned potential that was corrected to each member's first method, and were converged in every semilocal one, while any hybrid's values are single points. The steps lie only four to six rows apart, and wider terraces weren't tried. That, the slab's thinness and its k-mesh can each move a small value by a large part of itself. An Ehrlich–Schwoebel barrier is the descent's saddle less that of the terrace's hop. Against 5 measured barriers along steps, r²SCAN+rVV10's median error is 35% (0.27 eV), and against 10 measured Ehrlich–Schwoebel barriers it is 0.15 eV (120% of their mean size), with 0.68 eV the worst. PBEsol's are 39% and 136%, and RPBE's 30% and 98%. Always guessing the median measured value would err by 18% and 0.05 eV (44%), so both miss our marks. It was noticed afterwards that one measured descent probably counts from a trap at the step's brink. Counted so, r²SCAN+rVV10's median error falls to 0.10 eV (85%), which still misses. Real steps have kinks, at which descent can be easier."], "members": [{"member": "fcc Co(100)", "RPBE": 0.261}, {"member": "Ni(100)", "note": "Its own record lists a doubt, and the adatom is only metastable on the surface.", "RPBE": 0.069}, {"member": "Cu(100)", "note": "Its own record lists a doubt, and the adatom is only metastable on the surface."}, {"member": "Rh(100)", "note": "Its own record lists a doubt.", "RPBE": 0.249}, {"member": "Pd(100)", "note": "Its own record lists a doubt, and the adatom is only metastable on the surface.", "RPBE": -0.956}, {"member": "Ag(100)", "note": "Its own record lists a doubt, and the adatom is only metastable on the surface."}, {"member": "Ir(100)", "RPBE": 0.585}, {"member": "Pt(100)", "note": "Its own record lists a doubt, and the adatom is only metastable on the surface.", "RPBE": -0.659}]}, {"quantity": "energy at the step's foot, from the terrace, in eV", "methods_and_checks": ["Plane-wave PAW in the DFT code. Sites and paths were searched on a learned potential that was corrected to each member's first method, and were converged in every semilocal one, while any hybrid's values are single points. The steps lie only four to six rows apart, and wider terraces weren't tried. That, the slab's thinness and its k-mesh can each move a small value by a large part of itself. It is negative where the step's foot binds the adatom more strongly than the terrace does. It wasn't checked against measurements."], "members": [{"member": "fcc Co(100)", "RPBE": -0.519}, {"member": "Ni(100)", "note": "Its own record lists a doubt, and the adatom is only metastable on the surface.", "RPBE": -0.589}, {"member": "Cu(100)", "note": "Its own record lists a doubt, and the adatom is only metastable on the surface.", "RPBE": -0.787}, {"member": "Rh(100)", "note": "Its own record lists a doubt.", "RPBE": -0.435}, {"member": "Pd(100)", "note": "Its own record lists a doubt, and the adatom is only metastable on the surface.", "RPBE": -0.558}, {"member": "Ag(100)", "note": "Its own record lists a doubt, and the adatom is only metastable on the surface.", "RPBE": -0.536}, {"member": "Ir(100)", "RPBE": -0.363}, {"member": "Pt(100)", "note": "Its own record lists a doubt, and the adatom is only metastable on the surface."}]}]}